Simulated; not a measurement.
{"formula": "Zr4CuAu", "space_group": "P4/mmm", "property": "optical response and colour of a metal", "method": {"name": "r²SCAN", "program": "dft", "known_error": "In our tests on 21 metals, its reflectance near 633 nm missed the measured one by 4 percentage points in the median, but by 19 to 28 in copper, TiN and AuAl₂, and in an earlier test by 38 in VN."}, "notes": ["The spectrum is that of independent particles, without local fields or spin–orbit coupling. The free electrons' damping isn't calculated, but taken as 0.1 eV. The transitions between bands are smeared by 0.1 eV, and their lifetimes, which would smooth peaks and dips, are left out.", "A reflectance is a flat surface's at normal incidence, and the colour is that of its mirror reflection in daylight. They and ε are means over polarisations. The film is free-standing and has that mean ε, and the sunlight is AM1.5G. The sphere is far smaller than the wavelength, and a value for a range is a mean over photon energy. The dip is the lowest clear local minimum from 390 to 750 nm, and its place is only rough.", "The lowest plasmon is taken as the first energy at which ε₁ rises through zero with an ε₂ under 2, or under 5 if that zero is sharp. The strongest peak of energy loss can lie far higher. Over 8 eV ε₁ often grazes zero, so the plasmon can be many eV wide, and another zero could have counted. Its energy hasn't been tested against measurement."], "structure": {"cell": {"a": 3.258, "c": 11.437}, "sites": [["Zr", "2g", 0, 0, 0.3343], ["Zr", "2h", 0.5, 0.5, 0.1477], ["Cu", "1a", 0, 0, 0], ["Au", "1d", 0.5, 0.5, 0.5]], "relaxed_in": "r²SCAN", "starting_structure": "a calculated one from the Open Quantum Materials Database"}, "values": {"unscreened_plasma_energy_of_free_electrons_eV": 3.34, "least_unscreened_plasma_energy_over_polarisations_eV": 2.97, "polarisation_of_plasmon_and_onset": "across c", "lowest_plasmon_eV": 13.75, "interband_onset_eV": null, "reflectance_percent": {"450 nm": 63, "550 nm": 57, "633 nm": 56, "650 nm": 56}, "permittivity_at_633_nm": {"ε1": 1.3, "ε2": 23}, "dip_in_reflectance": {"wavelength_nm": 600, "reflectance_percent": 55}, "interband_ε2": {"0.5 eV": 66, "0.75 eV": 57, "1 eV": 33, "1.25 eV": 30, "1.5 eV": 31, "2 eV": 23, "3 eV": 13, "5 eV": 9.2}, "colour_CIELAB": {"L*": 80, "a*": -1, "b*": -4, "C*": 4}, "sunlight_absorbed_by_an_opaque_piece_percent": 40, "daylight_through_a_10_nm_film_percent": 17, "width_of_hyperbolic_range_eV": 0.0, "absorption_of_a_small_sphere_in_water_um2_per_um3": {"400 to 700 nm": 13, "700 to 1350 nm": 4.5}, "mean_interband_ε2_from_800_to_2500_nm": 42}, "ground_state": {"method": "r²SCAN", "program": "dft", "energy_above_hull_meV_per_atom": 17, "magnetic_order": "none"}, "notes_on_the_results": {"notes": ["The free electrons' plasma energy is 3.34 eV (3.5 across c and 3.0 along c). The plasmon is given for light polarised across c, where the crystal conducts best. That polarisation's ε₁ first rises through zero at 0.58 eV, but with an ε₂ of 57 that is too damped to count as a plasmon. The lowest zero that is sharp, or has little loss, is the plasmon at 13.75 eV.", "For light polarised across c, the ε₂ of the transitions between bands is already over 1 at 0.3 eV, the lowest energy that is looked at, so no onset is given. A clear window, in which it stays under 1 just above the plasmon, is looked for only where the plasmon lies under 5 eV.", "At 633 nm, by axis, ε is 4.9 + 23i across c and −5.8 + 22i along c. Depending on the polarisation, it reflects 53% across c and 61% along c, a contrast of 7 points by the unrounded values.", "The absorption of a small sphere of it in water has no strong, clear peak between 0.5 and 5 eV, but rises to 56 μm² per μm³ by 5 eV. The sphere's plasmon needs ε₁ near −3.5 and a small ε₂.", "From 1.48 eV to 2.33 eV, ε₁ is negative for one polarisation and positive for another, and that is the widest of several such stretches. But to count as hyperbolic it has to be larger in size than ε₂ in both, and no such range is 0.05 eV wide. Within that stretch it comes nearest at 2.00 eV, where ε is 5.0 + 24i across c and −4.7 + 22i along c."]}, "run_times": {"this_property": ["r²SCAN single point with independent-particle optics (6 atoms, 484 k-points, 242-point k-mesh for the optics, 100 bands, k·p interpolation between the k-points): 55 s on 4 vCPUs (AMD EPYC)."]}}